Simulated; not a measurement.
{"formula": "K3PaSn2Te6", "space_group": "C2/m", "property": "Mössbauer parameters", "of": {"nucleus": "119Sn"}, "method": {"name": "r²SCAN+rVV10", "program": "dft", "known_error": "In our tests its isomer shifts missed 27 measured ones by 0.12 mm/s on average, and its splittings were typically a quarter off, and too large for tin(II)."}, "notes": ["The parameters are for atoms at rest. Velocities are for the γ ray of 23.87 keV. The splitting has the sign of eQVzz, for the excited level's tabulated quadrupole moment Q of −132 mb (Stone, IAEA, INDC(NDS)-0833, 2021).", "The isomer shift is against CaSnO₃ or SnO₂, from the density at the nucleus by a straight line that is fitted to the measured shifts of 27 sites. How well it ranks similar crystals hasn't been tested.", "Spin–orbit coupling is left out, which can move the gradients at and beside Pa, Sn and Te. In our tests it moved some heavy elements' by next to nothing, and Bi's in Bi₂Se₃ by over half.", "The remaining notes are on the crystal's structure and ground state.", "Few compounds of Pa have been made, so a missing competing phase is likelier than usual.", "Without spin–orbit coupling, a narrow gap in r²SCAN+rVV10 of a compound of Sb, Te, Hg or Tl can be too wide as well as too narrow.", "With spin–orbit coupling a gap in r²SCAN+rVV10 is usually too narrow, so it needn't be nearer the real one than the gap without."], "values": {"sites": {"Sn": {"isomer_shift_mm_per_s": 3.67, "quadrupole_splitting_mm_per_s": 0.13, "Vzz_1e21_V_per_m2": -1.61, "asymmetry": 0.08, "Vzz_axis": "at 57° to its shortest bond (to Te)"}}}, "structure": {"cell": {"a": 7.943, "b": 13.75, "c": 8.351, "beta": 108.44}, "sites": [["K", "2a", 0, 0, 0], ["K", "4g", 0, 0.3265, 0], ["Pa", "2d", 0, 0.5, 0.5], ["Sn", "4h", 0, 0.1653, 0.5], ["Te", "4i", 0.2532, 0, 0.711], ["Te", "8j", 0.2283, 0.3409, 0.7086]], "relaxed_in": "r²SCAN+rVV10", "starting_structure": "a calculated one from the Alexandria database"}, "ground_state": {"method": "r²SCAN+rVV10", "program": "dft", "energy_above_hull_meV_per_atom": 0, "magnetic_order": "none"}, "notes_on_the_results": {"notes": ["By Löwdin's projections, Sn's valence shell holds 1.91 s and 1.85 p electrons, of which the p orbital along the axis of Vzz holds 0.64 electrons, and the two across it 0.60 each on average. These counts move charge from anions to cations, so they compare only between sites with like neighbours, and to about 0.03 electron. In our tests an imbalance of under 0.2 electron followed the gradient poorly. In a few test crystals an s electron was worth about +3.6 mm/s of shift, and a p electron −0.4."]}, "run_times": {"this_property": ["r²SCAN+rVV10 single point with electric field gradients (12 atoms, 100 k-points): 34 s on 16 vCPUs (Intel Xeon).", "r²SCAN+rVV10 single point (12 atoms, 100 k-points): 14 s on 16 vCPUs (AMD EPYC).", "Together these used 13 vCPU-minutes."]}}